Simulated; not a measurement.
{"formula": "Ag2GaAlTe4", "space_group": "I-4", "property": "point defect", "of": {"defect": "N on Te's site"}, "method": {"name": "HSE06 supercell at one k-point, with the atoms held where r²SCAN+rVV10 left them after a search in PBEsol, and corrected for its size", "program": "VASP 6.6.1, with our DFT code for the band gap and the permittivities, and pydefect 0.10.1 for the correction", "known_error": "Only two deep acceptors' levels were checked, which were 0.06 and 0.13 eV deeper than measured."}, "notes": ["Charges from +1 to −1 were calculated, in a supercell of 48 atoms whose images lie 11.7 Å apart. There, at one mean-value k-point, away from Γ, VASP relaxed seven defect structures with PBEsol, and then, with r²SCAN+rVV10, the best at each charge that the defect held. A relaxation stops, often at its first step in the second functional, once it is predicted to gain under 4 meV more in the first or 8 meV in the second, and that gain is counted. One that runs out of steps may have up to 50 meV left. The size correction (after Kumagai and Oba) uses a static permittivity of 10.6 to 10.8 by axis.", "Only the nearest neighbours are listed, so longer bonds may be left out.", "A shallow level's depth isn't the hybrid's own, since the model takes its mass and permittivity from the study in r²SCAN.", "The remaining notes are on the crystal's structure and ground state.", "r²SCAN+rVV10 puts Cu's and Ag's filled d levels too high, so such a compound's gap is typically 0.6 to 1.1 eV too narrow, and can close.", "With spin–orbit coupling a gap in r²SCAN+rVV10 is usually too narrow, so it needn't be nearer the real one than the gap without."], "caution": "Some of these results are doubtful; see the notes after them.", "structure": {"cell": {"a": 6.339, "c": 12.021}, "sites": [["Ag", "2a", 0, 0, 0], ["Ag", "2c", 0, 0.5, 0.25], ["Ga", "2b", 0, 0, 0.5], ["Al", "2d", 0, 0.5, 0.75], ["Te", "8g", 0.2305, 0.25, 0.6254]], "relaxed_in": "r²SCAN+rVV10", "starting_structure": "a calculated one from the Open Quantum Materials Database"}, "values": {"host_band_gap_eV": 1.64, "stable_charges": [0, -1], "transition_levels": [{"charges": "0/-1", "above_valence_band_eV": 0.05, "below_conduction_band_eV": 1.59, "kind": "shallow acceptor"}]}, "ground_state": {"method": "r²SCAN+rVV10", "program": "our DFT code", "energy_above_hull_meV_per_atom": 1, "magnetic_order": "none"}, "notes_on_the_results": {"notes": ["VASP then ran HSE06 on two of the defect's structures and on the perfect cell, with the atoms held. Those are the states that were stable in r²SCAN or might become so, and the hybrid hasn't tested any other charge. The valence-band top is the perfect cell's highest level, moved by r²SCAN's step from its k-point to the true top, and the gap of 1.6 eV is HSE06's by our DFT code. These values leave out spin–orbit coupling, which narrows the ground state's gap by 0.17 eV.", "As the Fermi level rises through the gap, the defect's charge goes from 0 to −1. (0/−1) is shallow: no deeper state of its hole was found, and a hydrogen-like model with a calculated band mass of 0.4 free-electron masses binds it by roughly 0.048 eV. No positive state was found to be stable in the gap.", "Counting from the valence-band top, the study from r²SCAN+rVV10's energies, in the same gap, has (0/−1) shallow, about 0.048 eV from the valence-band top by a hydrogen-like model.", "At a charge of −1, it has 1 Al at 1.83 Å, 1 Ga at 1.91 Å and 2 Ag at 2.27 Å, where Te had 1 Al at 2.62 Å, 1 Ga at 2.63 Å and 2 Ag at 2.77 Å, and lies 0.4 Å off the site, and 2 Ag atoms have moved 0.8 Å towards the defect's site.", "In HSE06 some of the charge is in a band at a charge of 0, so that state is left out.", "These further numbers aren't settled. A state at a charge of 0 isn't counted, since some of the charge is in a band. If it is counted, then by HSE06's own states, at 0 and −1, (0/−1) lies 0.07 eV inside the valence band. The energy of so spread a hole depends on the cell. At its one k-point, the perfect crystal's highest filled level lies 0.29 eV below the valence-band top, and the hole gains up to 0.09 eV by exchange with itself."]}, "run_times": {"this_property": ["Our DFT code, r²SCAN single point, 2 runs (8 atoms): 11 s (36 k-points) and 14 s (144 k-points) on 4 vCPUs.", "Our DFT code, r²SCAN single point with band energies, 3 runs (8 atoms): from 9 s (75 k-points, bands at 4 k-points) to 19 s (36 k-points, bands at 62 k-points) on 4 vCPUs (AMD EPYC), summing to 39 s.", "Our DFT code, HSE06 single point with band energies (8 atoms, 75 k-points, bands at 4 k-points): 2.1 min on 16 vCPUs (AMD EPYC).", "Our DFT code, r²SCAN DFPT Γ-point phonons, permittivity and Born charges with their ground state (8 atoms, 5×5×5 k-mesh, 7×7×7 k-mesh for the density and further k-points of its own for the field's response): 86 s on 16 vCPUs (AMD EPYC).", "pydefect, finite-size charge corrections, 7 runs: 2 s each on 4 vCPUs, summing to 14 s.", "Its runs, timed or not, include those on the perfect crystal, and the semilocal search for the defect's structures."]}}